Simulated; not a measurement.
{"formula": "GeSe", "space_group": "Cmcm", "property": "relaxed structure and formation energy", "method": {"name": "r²SCAN+rVV10", "program": "dft", "known_error": "On layered crystals in our tests, it missed measured formation enthalpies by 0.08 eV per atom and volumes by 1.9% on average. Its competing phases and elements may have used any of our builds. Put on one zero, their energies agreed within 0.13 meV per atom in nine of ten, but about one magnetic run in fifty ended in another state."}, "notes": ["A learned potential took the relaxation's first steps, and DFT finished it. No distortion of lower symmetry was looked for, except any that an order of spins or orbitals brings, so the crystal may be unstable against one.", "The hull is built from a list of measured and predicted phases of these elements, in the same method. Most of those were relaxed by a learned potential and then loosely by DFT, which in a few left the potential's cell as it was.", "The formation energy is relative to diamond Ge and trigonal Se."], "caution": "Some of these results are doubtful; see the notes after them.", "structure": {"cell": {"a": 4.004, "b": 11.298, "c": 4.017}, "sites": [["Ge", "4c", 0, 0.1398, 0.25], ["Se", "4c", 0, 0.3602, 0.25]], "relaxed_in": "r²SCAN+rVV10", "before_relaxation": {"source": "a calculated one from the Open Quantum Materials Database", "space_group": "Cmcm", "cell": {"a": 4.047, "b": 11.58, "c": 4.058}, "sites": [["Ge", "4c", 0, 0.1428, 0.25], ["Se", "4c", 0, 0.3613, 0.25]]}}, "values": {"formation_energy_eV_per_atom": -0.163, "energy_above_hull_meV_per_atom": 79, "cohesive_energy_eV_per_atom": 3.54, "band_gap_eV": 0.51, "gap_is_direct": false, "least_direct_gap_eV": 0.87, "density_g_per_cm3": 5.54, "volume_Å3_per_atom": 22.71, "magnetic_order": "none", "dimensions_of_bonding": 2, "is_polar": false, "nearest_neighbours_Å": {"Ge–Se": 2.49}, "neighbours": {"Ge": "5 Se (1 at 2.49 and 4 at 2.84 Å) [GeSe₅ square pyramid]", "Se": "5 Ge (1 at 2.49 and 4 at 2.84 Å)"}, "shortest_distances_of_other_pairs_Å": {"Ge–Ge": 3.74}, "lowest_mixture_of_other_formulas": [{"formula": "GeSe2", "space_group": "I-42d", "share_of_atoms": 0.75, "formation_energy_eV_per_atom": -0.301, "structure_is_from": "the Materials Project"}, {"formula": "Ge", "share_of_atoms": 0.25}], "energy_above_that_mixture_meV_per_atom": 63}, "measured": ["Measured on GeSe (orthorhombic): band gap 1.2 eV (approximate value).", "Measured on GeSe (orthorhombic, Pnma): band gap 1.16 eV.", "Measured on GeSe (Pnma): band gap 1.08 eV (indirect).", "Measured on GeSe (Pnma): cohesive energy 642 kJ/mol (heats of formation).", "Measured on GeSe (Pnma): cohesive energy 642 kJ/mol, or 3.33 eV per atom (heats of formation).", "Measured on GeSe (orthorhombic, Pnma): density 5.6 g/cm³ (298 K).", "Measured on GeSe (orthorhombic, Pnma): density 5.52 g/cm³.", "Measured on GeSe (Pnma): formation enthalpy -50.3 kJ/mol, or -0.261 eV/atom (298.15 K, fluorine combustion calorimetry).", "Measured on GeSe (Pnma): formation enthalpy -0.26066 eV/atom (298.15 K).", "Measured on GeSe (Pnma): formation enthalpy -50.3 kJ/mol (298.15 K, fluorine combustion calorimetry).", "Measured on GeSe (Pnma): smallest direct gap 1.15 eV (single crystal, room-temperature absorption).", "Measured on GeSe (Pnma): volume 22.91 Å³/atom (diffraction).", "Measured on GeSe (Pnma): volume 22.57 Å³/atom (diffraction)."], "notes_on_the_results": {"notes": ["With a gap as narrow as this crystal's, r²SCAN+rVV10 can put the wrong valley lowest, as it does in Ge.", "Through its 5 Se, Ge shares edges with 8 Ge, and corners with 4 Ge (Ge–Se–Ge 180°).", "The strongest bonds, judged by their lengths, form layers, and the shortest contact between those is Ge–Se at 3.74 Å.", "The crystal lies 79 meV per atom above another structure of this formula, one from Alexandria in space group R-3m. That structure has a formation energy of −0.242 eV per atom and 23.9 Å³ per atom, and is listed with 4 atoms in its primitive cell. On its own mesh of k-points, that structure's gap is 0.1 eV in r²SCAN+rVV10 (a full calculation, which looks between those k-points, may find it up to 1 eV narrower, or closed).", "Another structure of this formula, a measured one (COD 1528768) in space group Pnma, lies 50 meV per atom below the crystal.", "No moments survive from a start with parallel spins.", "The band gap is indirect, from a point near k = (0.39, 0, 0) to a point near k = (0.15, 1, 0). The least direct gap lies at a point near k = (0, 0.93, 0.37). Here k is in the reciprocal axes of the conventional cell.", "At its size, the gap in r²SCAN+rVV10 is typically 20 to 40% too narrow, by our tests, and can be under half the real one."]}, "run_times": {"relaxation_and_ground_state": ["The learned potential PET-MAD, first guess at the structure, which DFT may not use (4 atoms): 12 s on 4 vCPUs (AMD EPYC).", "r²SCAN+rVV10 single point (4 atoms, 120 k-points, spin-polarised): 6 s on 4 vCPUs (AMD EPYC).", "r²SCAN+rVV10 relaxation, 2 runs (4 atoms): 12 s (200 k-points, 7 steps) and 15 s (400 k-points, 6 steps) on 4 vCPUs (AMD EPYC).", "r²SCAN+rVV10 single point with band energies, 5 runs (4 atoms, 240 k-points): from 5 s (bands at 10 k-points) to 10 s (bands at 238 k-points) on 4 vCPUs (AMD EPYC), summing to 36 s.", "Together these used 5.4 vCPU-minutes."]}}